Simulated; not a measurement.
{"formula": "ScZr2Ru", "space_group": "P4mm", "property": "relaxed structure and formation energy", "method": {"name": "r²SCAN", "program": "dft", "known_error": "On alloys and other crystals with few anions or none in our tests, it missed measured formation enthalpies by 0.05 eV per atom and volumes by 1.5% on average. Its competing phases and elements may have used any of our builds. Put on one zero, their energies agreed within 0.13 meV per atom in nine of ten, but about one magnetic run in fifty ended in another state."}, "notes": ["A learned potential took the relaxation's first steps, and DFT finished it. No distortion of lower symmetry was looked for, except any that an order of spins or orbitals brings, so the crystal may be unstable against one.", "The hull is built from a list of measured and predicted phases of these elements, in the same method. Most of those were relaxed by a learned potential and then loosely by DFT, which in a few left the potential's cell as it was.", "In our tests the cohesive energies of 22 transition metals missed by 0.4 eV per atom on average, and a compound carries its elements' errors in proportion.", "The states at the Fermi level are averaged over about 0.1 eV.", "A label such as Zr1 counts that element's sites, in the structure's order.", "The formation energy is relative to hcp Sc (ferromagnetic in r²SCAN, unlike the real metal; the moments lower that metal by about 40 meV per Sc atom), ω-Zr (lower in r²SCAN than its usual form) and hcp Ru.", "Our list of phases has no other structure of this formula, so none was compared.", "This is the lowest state found from seven collinear starts."], "structure": {"cell": {"a": 3.256, "c": 7.707}, "sites": [["Sc", "1a", 0, 0, 0], ["Zr", "1a", 0, 0, 0.4071], ["Zr", "1b", 0.5, 0.5, 0.6828], ["Ru", "1b", 0.5, 0.5, 0.2006]], "relaxed_in": "r²SCAN", "before_relaxation": {"source": "a calculated one from the Alexandria database", "space_group": "P4mm", "cell": {"a": 3.271, "c": 7.624}, "sites": [["Sc", "1a", 0, 0, 0], ["Zr", "1a", 0, 0, 0.4147], ["Zr", "1b", 0.5, 0.5, 0.6918], ["Ru", "1b", 0.5, 0.5, 0.2053]]}}, "values": {"formation_energy_eV_per_atom": -0.335, "energy_above_hull_meV_per_atom": 45, "cohesive_energy_eV_per_atom": 5.76, "band_gap_eV": 0.0, "states_at_fermi_level_per_eV_per_atom": 0.7, "unenhanced_sommerfeld_coefficient_mJ_per_K2_per_mol_of_atoms": 1.64, "density_g_per_cm3": 6.67, "volume_Å3_per_atom": 20.43, "magnetic_order": "none", "dimensions_of_bonding": 3, "is_polar": true, "nearest_neighbours_Å": {"Sc–Ru": 2.77, "Zr–Ru": 2.8, "Zr–Zr": 3.13}, "neighbours": {"Sc": "4 Ru at 2.77 Å, 5 Zr (1 at 3.14 and 4 at 3.36 Å) and 4 Sc at 3.26 Å", "Zr1": "4 Ru at 2.80 Å, 8 Zr (4 at 3.13 and 4 at 3.26 Å) and 1 Sc at 3.14 Å", "Zr2": "8 Zr (4 at 3.13 and 4 at 3.26 Å) and 4 Sc at 3.36 Å", "Ru": "4 Sc at 2.77 Å, 4 Zr at 2.80 Å and 4 Ru at 3.26 Å"}, "lowest_mixture_of_other_formulas": [{"formula": "ScZr8", "space_group": "P6/mmm", "share_of_atoms": 0.411, "formation_energy_eV_per_atom": -0.02, "structure_is_by_analogy": true}, {"formula": "ScZr5Ru6", "space_group": "Cmmm", "share_of_atoms": 0.323, "formation_energy_eV_per_atom": -0.735, "structure_is_from": "Alexandria"}, {"formula": "Sc2Ru", "space_group": "I4/mmm", "share_of_atoms": 0.266, "formation_energy_eV_per_atom": -0.506, "structure_is_from": "OQMD"}], "energy_above_that_mixture_meV_per_atom": 45}, "run_times": {"relaxation_and_ground_state": ["The learned potential PET-MAD, first guess at the structure, which DFT may not use (4 atoms): 11 s on 4 vCPUs (AMD EPYC).", "r²SCAN single point, 11 runs: from 3 s (4 atoms, 486 k-points, light settings) to 2.0 min (8 atoms, 256 k-points, spin-polarised, light settings) on 4 vCPUs, summing to 3.9 min.", "r²SCAN relaxation (4 atoms, 486 k-points, 6 steps): 26 s on 4 vCPUs (Intel Xeon).", "r²SCAN relaxation, 3 runs (4 atoms, 2,400 k-points): from 23 s (5 steps) to 71 s (spin-polarised, 4 steps) on 16 vCPUs, summing to 2.0 min.", "r²SCAN single point with band energies (4 atoms, 576 k-points, bands at 228 k-points): 22 s on 4 vCPUs (Intel Xeon).", "Together these used 51 vCPU-minutes."]}}